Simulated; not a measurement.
{"formula": "SrCl2", "space_group": "Fm-3m", "property": "the optical frequencies, with the atoms that move in each", "method": {"name": "lattice dynamics at Γ, starting from the crystal as relaxed in PBEsol", "program": "our DFT code", "run_in": "PBEsol", "as_run": ["Our DFT code calculated the vibrations at Γ by perturbation theory in PBEsol, for the relaxed crystal."], "in_general": "The harmonic frequencies at the zone centre of the primitive cell are calculated in the ground state's own method and magnetic order, for a metal or an insulator. They leave out the longitudinal shift, anharmonicity and the rest of the zone, so they can't show that a crystal is stable. Against 15 or more crystals' measurements, r²SCAN's and HSE06's highest frequency was typically 2 or 3% off, more if soft. Our DFT code gives the force constants, or VASP the forces on displaced atoms, from which our own scripts take them. The scripts impose the crystal's symmetry and the acoustic sum rule, and find the modes."}, "notes": ["Our DFT code calculated the vibrations at Γ by perturbation theory in PBEsol, for the relaxed crystal."], "values": {"lowest_optical_vibration_at_Γ_in_cm⁻¹": 141, "highest_vibration_at_Γ_without_the_longitudinal_shift_in_cm⁻¹": 180}, "structure": {"cell": {"a": 6.908}, "sites": [["Sr", "4a", 0, 0, 0], ["Cl", "8c", 0.25, 0.25, 0.25]], "relaxed_in": "PBEsol", "starting_structure": "a measured one from the Crystallography Open Database"}, "notes_on_the_results": {"notes": ["Optical vibrations at Γ in cm⁻¹, each with the element that has the largest share of its kinetic energy: 141 (×3, 55% Cl), 180 (×3, 100% Cl). In a polar crystal these are the transverse frequencies.", "Each element's frequency in cm⁻¹, if one of its atoms moved in every primitive cell, all in step, with the other atoms held, as a root mean square over sites and directions: Sr 94 and Cl 147. The root mean square of all the frequencies at Γ, with the three acoustic ones as zero, is 132 cm⁻¹."]}, "run_times": {"this_calculation": ["Our DFT code, PBEsol DFPT Γ-point phonons with their ground state (3 atoms, 5×5×5 k-mesh): 6 s on 4 vCPUs (Intel Xeon)."]}}